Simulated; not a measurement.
{"formula": "Cd4BeSe5", "space_group": "I-4", "property": "point defect", "of": {"defect": "Br on Se's site", "site": ["Se", "2c", 0, 0.5, 0.25]}, "method": {"name": "r²SCAN+rVV10 supercell at one k-point, searched from several starting structures in PBEsol, corrected for its size, and set against HSE06's band edges", "program": "VASP 6.6.1, with our DFT code for the band edges and the permittivity, and pydefect 0.10.1 for the correction"}, "notes": ["Charges from +1 to −1 were calculated, in a supercell of 50 atoms whose images lie 11.0 Å apart. There, at one mean-value k-point, away from Γ, VASP relaxed eleven defect structures with PBEsol, and then, with r²SCAN+rVV10, the best at each charge that the defect held. A relaxation stops, often at its first step in the second functional, once it is predicted to gain under 4 meV more in the first or 8 meV in the second, and that gain is counted. One that runs out of steps may have up to 50 meV left. The size correction (after Kumagai and Oba) uses a static permittivity of 9.7 to 9.8 by axis. Of two sites it is on the one that is lowest at a charge of +1, by 0.11 eV in PBEsol. Its other charges were started only there, and on another site its levels may differ.", "Only the nearest neighbours are listed, so longer bonds may be left out.", "The remaining notes are on the crystal's structure and ground state.", "The gap in r²SCAN+rVV10 is typically 20 to 30% too narrow, by our tests."], "caution": "Some of these results are doubtful; see the notes after them.", "structure": {"cell": {"a": 9.291, "c": 5.929}, "sites": [["Cd", "8g", 0.1036, 0.2903, 0.4995], ["Be", "2a", 0, 0, 0], ["Se", "2c", 0, 0.5, 0.25], ["Se", "8g", 0.085, 0.8198, 0.7844]], "relaxed_in": "r²SCAN+rVV10", "starting_structure": "a calculated one, made by putting other elements into a structure from the Materials Project or the Crystallography Open Database and relaxing it with the learned potential PET-OMat"}, "values": {"host_band_gap_eV": 1.97, "stable_charges": [1, 0], "transition_levels": [{"charges": "+1/0", "above_valence_band_eV": 1.95, "below_conduction_band_eV": 0.02, "kind": "shallow donor"}], "formation_energy_with_fermi_level_at_valence_band_top_eV": {"+1": -1.07, "0": 0.88}, "formation_energy_with_fermi_level_in_mid_gap_eV": -0.08, "growth_for_these_energies": {"favours_the_defect": "most", "chemical_potentials_from_elements_at_0_K_eV": {"Br": -1.57, "Se": -1.45}, "in_equilibrium_with": ["the phases into which the crystal would decompose, in its place", "elemental Cd", "solid CdSe from the Materials Project", "solid CdBr₂ from the Materials Project"]}}, "ground_state": {"method": "r²SCAN+rVV10", "program": "our DFT code", "energy_above_hull_meV_per_atom": 15, "magnetic_order": "none"}, "notes_on_the_results": {"notes": ["Aligned by the mean electrostatic potential, HSE06's valence-band top lies 0.28 eV below r²SCAN+rVV10's, and its conduction-band bottom 0.22 eV above r²SCAN+rVV10's, whose gap is 1.47 eV with the supercell's settings. Unless it is said below, a deep level stays put while those edges move, so its depth changes by that edge's shift.", "The level (+1/0) is shallow: no deeper state of its electron was found by a search that began in PBEsol, and a hydrogen-like model with a calculated band mass of 0.14 free-electron masses binds it by roughly 0.02 eV.", "At a charge of +1, it has 4 Cd at 2.85 Å, where Se had 4 Cd at 2.63 Å.", "These energies put the crystal 15 meV per atom above its competing phases of other formulas, which is within the functional's error, so it is taken as level with them, which narrows the chemical potentials' range or fixes them.", "At a charge of −1 the extra electrons spread widely from each of the search's usual starting structures that settled in PBEsol, whose conduction band lies too low. So three distorted starting structures were relaxed again at a k-point where that band lies 0.74 eV higher. The lowest structure that kept those electrons localised was relaxed in r²SCAN+rVV10 at the usual k-point, and kept them there too.", "With the Fermi level at the valence-band top, the formation energy is 3.76 eV at a charge of −1. By these runs that charge is never stable, and in a larger cell the defect may not keep it.", "Br₂ is taken as no richer than at 1000 K and 1 bar, and all else is at 0 K. With the Fermi level less than 1.07 eV above the valence-band top its energy is below zero, so it would form until it had pushed the Fermi level back."], "on_the_method": {"known_error": "Twenty donors' levels were 0.15 eV from measured ones on average, but the seven deeper than 0.1 eV were 0.4 off and the worst 1.4; formation energies were 0.5 eV off for Schottky and Frenkel pairs, nearly all in halides, and a like calculation of neutral oxygen vacancies was 0.8 eV off."}}, "run_times": {"this_property": ["Our DFT code, r²SCAN single point, 2 runs (10 atoms): 8 s (32 k-points) and 23 s (160 k-points) on 4 vCPUs (AMD EPYC).", "Our DFT code, r²SCAN single point with band energies, 2 runs (10 atoms, 32 k-points): 9 s (bands at 3 k-points) and 19 s (bands at 42 k-points) on 4 vCPUs (AMD EPYC).", "Our DFT code, HSE06 single point (10 atoms, 45 k-points): 55 s on 16 vCPUs (AMD EPYC).", "Our DFT code, r²SCAN single point with band energies (10 atoms, 5×5×5 k-mesh, bands at 4 k-points): 18 s on 4 vCPUs (AMD EPYC).", "Our DFT code, r²SCAN DFPT Γ-point phonons, permittivity and Born charges with their ground state (10 atoms, 81 k-points, 192-point k-mesh for the density and further k-points of its own for the field's response): 1.8 min on 16 vCPUs (AMD EPYC).", "pydefect, finite-size charge corrections, 11 runs: 2 to 3 s each on 4 vCPUs (AMD EPYC), summing to 26 s.", "Its runs, timed or not, include those on the perfect crystal, and any on an element, but not those behind its hull of competing phases."]}}